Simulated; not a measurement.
{"formula": "La11Cu4Al9", "space_group": "Cmmm", "property": "relaxed structure and formation energy", "method": {"name": "r²SCAN", "program": "dft", "known_error": "On alloys and other crystals with few anions or none in our tests, it missed measured formation enthalpies by 0.05 eV per atom and volumes by 1.5% on average. Its competing phases and elements may have used any of our builds. Put on one zero, their energies agreed within 0.13 meV per atom in nine of ten, but about one magnetic run in fifty ended in another state."}, "notes": ["A learned potential took the relaxation's first steps, and DFT finished it. No distortion of lower symmetry was looked for, except any that an order of spins or orbitals brings, so the crystal may be unstable against one.", "The hull is built from a list of measured and predicted phases of these elements, in the same method. Most of those were relaxed by a learned potential and then loosely by DFT, which in a few left the potential's cell as it was.", "In our tests the cohesive energies of 22 transition metals missed by 0.4 eV per atom on average, and a compound carries its elements' errors in proportion.", "The states at the Fermi level are averaged over about 0.1 eV.", "A label such as La1 counts that element's sites, in the structure's order.", "The formation energy is relative to double hcp La, fcc Cu and fcc Al.", "Our list of phases has no other structure of this formula, so none was compared."], "values": {"formation_energy_eV_per_atom": -0.35, "energy_above_hull_meV_per_atom": 48, "cohesive_energy_eV_per_atom": 4.15, "band_gap_eV": 0.0, "states_at_fermi_level_per_eV_per_atom": 0.6, "unenhanced_sommerfeld_coefficient_mJ_per_K2_per_mol_of_atoms": 1.4, "density_g_per_cm3": 5.52, "volume_Å3_per_atom": 25.36, "magnetic_order": "none", "dimensions_of_bonding": 3, "is_polar": false, "nearest_neighbours_Å": {"Cu–Al": 2.84, "La–Cu": 2.97, "La–Al": 3.27}, "neighbours": {"La1": "8 Al at 3.31 Å and 4 La (2 at 3.56 and 2 at 3.83 Å) [cuboctahedron]", "La2": "4 Cu at 3.00 Å, 6 Al (4 at 3.31 and 2 at 3.37 Å) and 4 La (2 at 3.83 and 2 at 3.92 Å)", "La3": "8 Al (4 at 3.36 and 4 at 3.60 Å) and 5 La (2 at 3.41, 1 at 3.56 and 2 at 3.83 Å)", "La4": "4 Cu at 3.03 Å, 6 Al (4 at 3.27 and 2 at 3.36 Å) and 6 La (2 at 3.83, 2 at 3.92 and 2 at 4.03 Å)", "La5": "2 Cu at 2.97 Å, 4 La (1 at 3.19, 1 at 3.41 and 2 at 3.83 Å) and 6 Al (2 at 3.28, 2 at 3.30 and 2 at 3.42 Å)", "Cu": "3 Al (1 at 2.84, 1 at 2.89 and 1 at 3.22 Å) and 6 La (2 at 2.97, 2 at 3.00 and 2 at 3.03 Å)", "Al1": "4 Cu at 3.22 Å and 8 La (4 at 3.36 and 4 at 3.37 Å)", "Al2 and Al3": "1 Al at 2.85 to 2.99 Å, 1 Cu at 2.84 to 2.89 Å and 8 La at 3.27 to 3.60 Å"}, "shortest_distances_of_other_pairs_Å": {"Cu–Cu": 3.83}, "lowest_mixture_of_other_formulas": [{"formula": "LaAl", "space_group": "Cmcm", "share_of_atoms": 0.75, "formation_energy_eV_per_atom": -0.466, "structure_is_from": "the Materials Project"}, {"formula": "LaCu2", "space_group": "P6/mmm", "share_of_atoms": 0.25, "formation_energy_eV_per_atom": -0.195, "structure_is_from": "the Materials Project"}], "energy_above_that_mixture_meV_per_atom": 48}, "structure": {"cell": {"a": 14.54, "b": 21.867, "c": 3.829}, "sites": [["La", "2a", 0, 0, 0], ["La", "4g", 0.3093, 0, 0], ["La", "4i", 0, 0.1629, 0], ["La", "4i", 0, 0.3735, 0], ["La", "8p", 0.2335, 0.1779, 0], ["Cu", "8q", 0.1576, 0.3968, 0.5], ["Al", "2c", 0.5, 0, 0.5], ["Al", "8q", 0.0979, 0.2709, 0.5], ["Al", "8q", 0.1543, 0.0683, 0.5]], "relaxed_in": "r²SCAN", "before_relaxation": {"source": "a calculated one from the Alexandria database", "space_group": "Cmmm", "cell": {"a": 14.535, "b": 21.841, "c": 3.834}, "sites": [["La", "2a", 0, 0, 0], ["La", "4g", 0.3078, 0, 0], ["La", "4i", 0, 0.163, 0], ["La", "4i", 0, 0.3727, 0], ["La", "8p", 0.2335, 0.1775, 0], ["Cu", "8q", 0.1566, 0.3971, 0.5], ["Al", "2c", 0.5, 0, 0.5], ["Al", "8q", 0.0988, 0.2697, 0.5], ["Al", "8q", 0.1523, 0.0689, 0.5]]}}, "notes_on_the_results": {"notes": ["The relaxed crystal is itself among the listed phases, one from Alexandria.", "No lower state came from starting with parallel or opposed spins."]}, "run_times": {"relaxation_and_ground_state": ["The learned potential PET-MAD, first guess at the structure, which DFT may not use (24 atoms): 16 s on 4 vCPUs (AMD EPYC).", "r²SCAN single point, 15 runs: from 14 s (24 atoms, 56 k-points, light settings) to 2.4 min (48 atoms, 45 k-points, spin-polarised, light settings) on 4 vCPUs, summing to 17 min.", "r²SCAN single point, 2 runs (24 atoms): 18 s (56 k-points, spin-polarised, light settings) and 22 s (168 k-points) on 16 vCPUs (AMD EPYC).", "r²SCAN relaxation (24 atoms, 64 k-points, 6 steps): 94 s on 4 vCPUs (Intel Xeon Platinum 8488C).", "r²SCAN single point with band energies (24 atoms, 90 k-points, bands at 94 k-points): 3.0 min on 4 vCPUs (Intel Xeon 6975P-C).", "Together these used 97 vCPU-minutes."]}}